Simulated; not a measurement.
{"formula": "Rb2LiTaTe4", "space_group": "Fddd", "property": "relaxed structure and formation energy", "method": {"name": "r²SCAN+rVV10", "program": "dft"}, "notes": ["A learned potential took the relaxation's first steps, and DFT finished it. No distortion of lower symmetry was looked for, except any that an order of spins or orbitals brings, so the crystal may be unstable against one.", "The values with spin–orbit coupling rest on a further run, with no atom moved. All the others leave it out.", "The hull is built from a list of measured and predicted phases of these elements, in the same method. Most of those were relaxed by a learned potential and then loosely by DFT, which in a few left the potential's cell as it was.", "In our tests the cohesive energies of 22 transition metals missed by 0.4 eV per atom on average, and a compound carries its elements' errors in proportion.", "The formation energy is relative to bcc Rb, bcc Li, bcc Ta and trigonal Te.", "Our list of phases has no other structure of this formula, so none was compared.", "The gap in r²SCAN+rVV10 is typically 20 to 30% too narrow, by our tests."], "values": {"formation_energy_eV_per_atom": -0.899, "energy_above_hull_meV_per_atom": 30, "cohesive_energy_eV_per_atom": 3.6, "band_gap_eV": 1.45, "gap_is_direct": false, "least_direct_gap_eV": 1.46, "density_g_per_cm3": 4.74, "volume_Å3_per_atom": 38.06, "magnetic_order": "none", "formation_energy_with_spin_orbit_eV_per_atom": -0.897, "band_gap_with_spin_orbit_eV": 1.4, "least_direct_gap_with_spin_orbit_eV": 1.43, "dimensions_of_bonding": 3, "is_polar": false, "nearest_neighbours_Å": {"Ta–Te": 2.61, "Li–Te": 2.72, "Rb–Te": 3.77}, "neighbours": {"Rb": "8 Te at 3.77 to 3.97 Å", "Li": "4 Te at 2.72 Å and 2 Ta at 3.21 Å [LiTe₄ tetrahedron, angles 103 to 113°]", "Ta": "4 Te at 2.61 Å and 2 Li at 3.21 Å [TaTe₄ tetrahedron]", "Te": "1 Ta at 2.61 Å, 1 Li at 2.72 Å and 4 Rb at 3.77 to 3.97 Å"}, "lowest_mixture_of_other_formulas": [{"formula": "Rb3TaTe4", "space_group": "Pnma", "share_of_atoms": 0.5, "formation_energy_eV_per_atom": -0.977, "structure_is_by_analogy": true}, {"formula": "RbTaTe3", "space_group": "C222_1", "share_of_atoms": 0.312, "formation_energy_eV_per_atom": -0.701, "structure_is_from": "our own calculations"}, {"formula": "Li2Te", "space_group": "Fm-3m", "share_of_atoms": 0.188, "formation_energy_eV_per_atom": -1.178, "structure_is_from": "the Materials Project"}], "energy_above_that_mixture_meV_per_atom": 30}, "structure": {"origin_choice": 2, "cell": {"a": 6.424, "b": 14.364, "c": 26.399}, "sites": [["Rb", "16g", 0.125, 0.125, 0.3053], ["Li", "8a", 0.125, 0.125, 0.125], ["Ta", "8b", 0.125, 0.125, 0.625], ["Te", "32h", 0.1108, 0.2704, 0.8181]], "relaxed_in": "r²SCAN+rVV10", "before_relaxation": {"source": "a guess, made by putting other elements into a known structure and scaling its cell", "space_group": "Fddd", "origin_choice": 2, "cell": {"a": 6.499, "b": 15.042, "c": 26.885}, "sites": [["Rb", "16g", 0.125, 0.125, 0.3039], ["Li", "8a", 0.125, 0.125, 0.125], ["Ta", "8b", 0.125, 0.125, 0.625], ["Te", "32h", 0.1071, 0.2759, 0.8211]]}}, "notes_on_the_results": {"notes": ["Through its 4 Te, Li shares edges with 2 Ta. Through its 4 Te, Ta shares edges with 2 Li. That count leaves out Rb.", "No moments survive from a start with parallel spins.", "The band gap is indirect, from a point near k = (0.5, 0, 0) to Γ. The least direct gap lies at Γ. Here k is in the reciprocal axes of the conventional cell."], "on_the_method": {"known_error": "On compounds with a large volume per atom in our tests, it missed measured formation enthalpies by 0.06 eV per atom and volumes by 1.7% on average. Its competing phases and elements may have used any of our builds. Put on one zero, their energies agreed within 0.13 meV per atom in nine of ten, but about one magnetic run in fifty ended in another state."}}, "run_times": {"relaxation_and_ground_state": ["The learned potential PET-MAD, first guess at the structure, which DFT may not use (16 atoms): 7 s on 4 vCPUs (AMD EPYC).", "r²SCAN+rVV10 single point, 2 runs (16 atoms): 15 s (12 k-points) and 35 s (20 k-points, spin-polarised) on 4 vCPUs (Intel Xeon).", "r²SCAN+rVV10 relaxation, 2 runs (16 atoms): 18 s (81 k-points, 2 steps) and 20 s (20 k-points, 7 steps) on 16 vCPUs (Intel Xeon).", "r²SCAN+rVV10 single point with band energies, 3 runs (16 atoms, 20 k-points): from 13 s (bands at 15 k-points) to 16 s (bands at 21 k-points) on 16 vCPUs (Intel Xeon), summing to 44 s.", "r²SCAN+rVV10+SOC single point with band energies (16 atoms, 12 k-points, bands at 10 k-points): 25 s on 16 vCPUs (Intel Xeon).", "Together these used 32 vCPU-minutes."]}}